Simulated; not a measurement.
{"formula": "LiTlTcBr6", "space_group": "P-31c", "property": "altermagnetism and spin splitting", "method": {"name": "r²SCAN+rVV10", "program": "dft", "known_error": "Its classing of a given order agreed with a second analysis for all 137 antiferromagnets in our tests, so it is as sure as the calculated order and structure."}, "notes": ["These values belong to the calculated collinear order, which may well not be the real one, and another order would have others.", "The values leave out spin–orbit coupling.", "The remaining notes are on the crystal's structure and ground state.", "Without a U, the gap in r²SCAN+rVV10 of a compound with moments on an open d shell can be several times too narrow.", "r²SCAN+rVV10 can choose the wrong magnetic order, or give one to a crystal that really has none."], "values": {"is_altermagnet": false, "largest_spin_moment_within_a_sphere_μB": 2.17}, "structure": {"cell": {"a": 6.786, "c": 13.854}, "sites": [["Li", "2c", "1/3", "2/3", 0.25], ["Tl", "2b", 0, 0, 0], ["Tc", "2d", "2/3", "1/3", 0.25], ["Br", "12i", 0.0189, 0.3791, 0.644]], "relaxed_in": "r²SCAN+rVV10", "starting_structure": "a calculated one from the Alexandria database"}, "ground_state": {"method": "r²SCAN+rVV10", "program": "dft", "energy_above_hull_meV_per_atom": 60, "magnetic_order": "antiferromagnetic"}, "notes_on_the_results": {"notes": ["In the calculated order, spins are opposed in 2/3 of the Tc–Tc pairs at 6.79 Å and in 1/3 at 7.96 Å. The real crystal's pattern can be another.", "It isn't an altermagnet, since a translation takes one spin's atoms to the other's, which makes the two spins' bands the same at every k-point. None of the orders that were searched is one."]}}